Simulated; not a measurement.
{"formula": "SrMgGe", "space_group": "Pnma", "property": "point defect", "of": {"defect": "interstitial Ge"}, "method": {"name": "r²SCAN supercell at one k-point, searched from several starting structures in PBEsol, corrected for its size, and set against HSE06's band edges", "program": "VASP 6.6.1, with our DFT code for the band edges and the permittivity, and pydefect 0.10.1 for the correction", "known_error": "This sort of defect wasn't checked systematically, but donors' levels deeper than 0.1 eV were 0.4 eV from measured ones on average, and anion vacancies' 0.6 eV; formation energies were 0.5 eV off for Schottky and Frenkel pairs, nearly all in halides, and a like calculation of neutral oxygen vacancies was 0.8 eV off."}, "notes": ["Charges from +4 to 0 were calculated, in a supercell of 48 atoms whose images lie 11.6 Å apart. There, at one mean-value k-point, away from Γ, VASP relaxed 20 defect structures with PBEsol, and then, with r²SCAN, the best at each charge that the defect held. A relaxation stops, often at its first step in the second functional, once it is predicted to gain under 4 meV more in the first or 8 meV in the second, and that gain is counted. One that runs out of steps may have up to 50 meV left. The size correction (after Kumagai and Oba) uses a static permittivity of 23 to 31 by axis, from our DFT code's perturbation theory with r²SCAN. That functional gives this crystal a direct gap of only 0.32 eV, so the permittivity is a rough one, from a coarse k-mesh that avoids the points of high symmetry.", "Aligned by the mean electrostatic potential, HSE06's valence-band top lies 0.12 eV below r²SCAN's, and its conduction-band bottom 0.02 eV below r²SCAN's, whose gap is 0.30 eV with the supercell's settings. Unless it is said below, a deep level stays put while those edges move, so its depth changes by that edge's shift.", "Each charge's spin was chosen at a k-point that splits degenerate levels, and in PBEsol unless another came close there, so a higher one may be the true one. Only its likeliest places were calculated, so a lower one may have been missed. Only the nearest neighbours are listed, so longer bonds may be left out.", "The remaining notes are on the crystal's structure and ground state.", "A real form can lie above another if it is made at high pressure or temperature. DFT can also misrank two forms, as r²SCAN puts rutile above anatase, and hcp Co above bcc."], "caution": "Some of these results are doubtful; see the notes after them.", "values": {"host_band_gap_eV": 0.39, "stable_charges": null, "transition_levels": null, "formation_energy_with_fermi_level_at_valence_band_top_eV": {"+2": 2.64, "+1": 2.48, "0": 2.33}, "formation_energy_with_fermi_level_in_mid_gap_eV": 2.33, "growth_for_these_energies": {"favours_the_defect": "most", "chemical_potentials_from_elements_at_0_K_eV": {"Ge": -0.3}, "in_equilibrium_with": ["solid SrGe from the Materials Project", "solid SrMg₂Ge₂ (structure by analogy)"]}, "opposite_growth": {"chemical_potentials_from_elements_at_0_K_eV": {"Ge": -1.64}, "in_equilibrium_with": ["solid Sr₂Ge from the Materials Project", "solid SrMg₂ from the Materials Project"], "adds_to_formation_energy_eV": 1.34}, "unpaired_electrons": {"0": 2}}, "structure": {"cell": {"a": 7.842, "b": 4.605, "c": 8.567}, "sites": [["Sr", "4c", 0.0151, 0.25, 0.1834], ["Mg", "4c", 0.1413, 0.25, 0.5629], ["Ge", "4c", 0.2803, 0.25, 0.8914]], "relaxed_in": "r²SCAN", "starting_structure": "a calculated one from the Materials Project"}, "ground_state": {"method": "r²SCAN", "program": "our DFT code", "energy_above_hull_meV_per_atom": 11, "magnetic_order": "none"}, "notes_on_the_results": {"notes": ["The defect is neutral at every Fermi level, with no level in the gap. No positive state was found to be stable in the gap (though the crossing (+1/0) lies only 0.15 eV inside the valence band).", "At a charge of 0, with two unpaired electrons and 36% of the atoms' spin on one Ge, it has 1 Ge at 2.33 Å and 1 Mg at 2.51 Å, and one Ge atom has moved 0.8 Å away from it.", "At a charge of +2 it or the atoms near it can rearrange, but the best such structure that was found misses being stable by 0.31 eV where it comes nearest: it has 3 Ge at 2.47 to 2.74 Å, 3 Mg at 2.51 to 2.76 Å and 1 Sr at 2.97 Å, and one Mg atom has moved 1.3 Å away from it.", "From its element at 0 K, whatever else that would form, it costs 0.30 eV less.", "No run was made at a negative charge, since the search stops where PBEsol shows no level of the defect's own for more electrons, so such a state isn't ruled out.", "A separate search, for the crystal's doping limits, found this defect lower, with a formation energy at the valence-band top of 2.48 eV at a charge of −1 and 2.89 eV at −2. So which charges are stable isn't settled, nor is any level or energy that this undercuts.", "These numbers aren't settled, and are only for information. The charges that came out stable are 0.", "The remaining notes are on the crystal's structure and ground state.", "The crystal lies 11 meV per atom above another structure of this formula, one built by analogy with a form of BaMgGe, in space group P4/nmm.", "In r²SCAN, a gap as narrow as this crystal's is often half the real one, or less."]}, "run_times": {"this_property": ["Our DFT code, r²SCAN single point (12 atoms, 45 k-points): 9 s on 4 vCPUs (AMD EPYC).", "Our DFT code, HSE06 single point with band energies (12 atoms, 54 k-points, bands at 4 k-points): 85 s on 16 vCPUs (AMD EPYC).", "Our DFT code, r²SCAN single point with band energies (12 atoms, 72 k-points, bands at 4 k-points): 10 s on 4 vCPUs (AMD EPYC).", "Our DFT code, r²SCAN DFPT permittivity and Born charges with their ground state (12 atoms, 45 k-points): 1.7 min on 16 vCPUs (AMD EPYC).", "Our DFT code, r²SCAN DFPT Γ-point phonons with their ground state (12 atoms, 45 k-points): 11 min on 16 vCPUs (AMD EPYC).", "pydefect, finite-size charge corrections, 15 runs: 2 to 4 s each on 4 vCPUs (Intel Xeon), summing to 41 s.", "Its runs, timed or not, include those on the perfect crystal, and any on an element, but not those behind its hull of competing phases."]}}